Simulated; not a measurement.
{"formula": "BiPuO4", "space_group": "I4_1/amd", "property": "orbital make-up of the electronic states", "method": {"name": "r²SCAN+U (U = 1 eV on Pu), with Löwdin's projections of the states", "program": "dft", "known_error": "We haven't tested it with a U on an f shell, and without a U another choice of orbitals often changes a share by 10 to 60% of itself, and typically moves a centre by 0.1 eV, or by 0.3 for an early metal's d and 0.7 for a metal's p."}, "notes": ["The DFT code projects the states on free atoms' orbitals, made orthogonal by Löwdin's method, and our own script averages over energy, so counts and shares are approximate.", "A shell's centre is the mean energy of the middle 80% of its filled states, over all its element's atoms, and its marks are the means around their 10% and 90% points. Its count includes its share of the bonds, so a formally empty shell has one too.", "What a shell has below the lowest energy that is counted, as in the 2s bands of N, O and F, is left out, so its count can be short.", "Energies are from the Fermi level, and states are counted down to −12 eV, or −17 for Bi 6s. A shell may have gaps between its marks, so its centre is a mean and needn't be a level. Weight in a distant band can pull a mark far out, and the centre too.", "The U lowers the filled states of the shell that it acts on and raises the empty ones, so these figures depend on its size.", "In reality the 5f states of Pu are much changed by spin–orbit coupling and by correlation, which are left out, so their figures are only a rough guide.", "Densities of states are of both spins, and are converged to about 5%, except beside narrow peaks and in dips. Those at the Fermi level are averaged over about 0.1 eV, so beside a steep edge they take in its tail.", "The rest of the states lies in shells that aren't named, such as most elements' outer s, or in no orbital, as between the atoms. Most metals' empty p shells aren't projected on, so their neighbours' counts and shares take in part of that weight.", "The d shell of Pu is wide enough to take in part of the neighbours' states, so its weight in the filled states and at the Fermi level can be too high.", "These states are calculated without spin–orbit coupling, which would split Bi 6p.", "The remaining notes are on the crystal's structure and ground state.", "r²SCAN+U can choose the wrong magnetic order, or give one to a crystal that really has none."], "caution": "The crystal's structure or ground state is in some doubt; see the notes after the results.", "values": {"filled_shells": {"Bi 6s": {"electrons_per_atom": 1.7, "centre_eV": -8.11, "lower_mark_eV": -10.3, "upper_mark_eV": -0.8}, "Bi 6p": {"electrons_per_atom": 1.2, "centre_eV": -4.42, "lower_mark_eV": -5.5, "upper_mark_eV": -2.2}, "Pu 6d": {"electrons_per_atom": 1.3, "centre_eV": -3.92, "lower_mark_eV": -6.2, "upper_mark_eV": -1.8}, "Pu 5f": {"electrons_per_atom": 4.7, "centre_eV": -1.65, "lower_mark_eV": -3.4, "upper_mark_eV": -0.6}, "O 2p": {"electrons_per_atom": 4.8, "centre_eV": -2.88, "lower_mark_eV": -5.1, "upper_mark_eV": -1.2}}, "states_at_the_fermi_level_per_eV_per_atom": 0.26, "mean_states_per_eV_per_atom_in_ranges_from_the_fermi_level": {"−1.5 to 0 eV": 0.67, "−0.3 to 0 eV": 0.28, "0 to 0.3 eV": 0.21, "0 to 1.5 eV": 0.22}, "shares_at_the_fermi_level_percent": {"O 2p": 51, "Pu 5f": 31, "Bi 6s": 12, "Pu 6d": 2, "Bi 6p": 1, "the rest": 2}, "states_at_the_fermi_level_per_eV_per_atom_of_its_element": {"Bi 6s": 0.19, "Bi 6p": 0.013, "Pu 6d": 0.032, "Pu 5f": 0.48, "O 2p": 0.2}}, "structure": {"origin_choice": 2, "cell": {"a": 5.421, "c": 10.858}, "sites": [["Bi", "4a", 0, 0.75, 0.125], ["Pu", "4b", 0, 0.25, 0.375], ["O", "16f", 0.263, 0, 0]], "relaxed_in": "r²SCAN+U (U = 1 eV on Pu)", "starting_structure": "a calculated one, made by putting other elements into a structure from the Materials Project or the Crystallography Open Database and relaxing it with the learned potential PET-OMat"}, "ground_state": {"method": "r²SCAN+U", "program": "dft", "energy_above_hull_meV_per_atom": 69, "magnetic_order": "ferromagnetic"}, "notes_on_the_results": {"notes": ["Within 1.5 eV of the Fermi level the density of states, per eV and atom and averaged over about 0.1 eV, is highest (1.34) at the lower end of that range. Unaveraged, it is under 0.002, as in a gap or a very light band, from about +0.83 to +1.18 eV.", "The remaining notes are on the crystal's structure and ground state.", "The ground state's moments on plutonium are the spins alone, without the orbital moments that spin–orbit coupling brings. The real moments on plutonium, and their order, may be quite different, or they may vanish.", "The electrons with a U may settle in several states, and this is the lowest that a search found in this cell.", "The crystal comes out as a metal with its U, which suits insulators: a U favours moments, and an order of charges or orbitals that would open a gap can be missed."]}, "run_times": {"this_property": ["r²SCAN+U single point with density of states (12 atoms, 8×8×8 k-mesh, 14×14×14 k-mesh for the density of states, spin-polarised): 2.0 min on 16 vCPUs (Intel Xeon)."]}}